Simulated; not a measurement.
{"formula": "Ba5P4", "space_group": "Cmce", "property": "electric field gradients and quadrupole couplings", "method": {"name": "r²SCAN+rVV10", "program": "dft", "known_error": "In our tests on 74 crystals, 83 quadrupole couplings of various elements lay typically 10% from the measured ones, and within 25% four times in five, though small ones can be far off."}, "notes": ["The gradients are for atoms at rest. Vzz is the tensor's principal value of largest size. A coupling is the size of eQVzz/h, for the isotope's tabulated quadrupole moment Q (Stone, IAEA, INDC(NDS)-0833, 2021). A site's number counts its element's sites in the structure's order.", "The remaining notes are on the crystal's structure and ground state.", "The gap in r²SCAN+rVV10 is typically 20 to 30% too narrow, by our tests."], "values": {"sites": {"Ba1": {"Vzz_1e21_V_per_m2": -12.5, "asymmetry": 0.17, "Vzz_axis": "along a (towards a neighbouring P)", "isotope": "137Ba", "quadrupole_coupling_size_MHz": 71.1, "highest_NQR_line_MHz": 35.7}, "Ba2": {"Vzz_1e21_V_per_m2": -13.5, "asymmetry": 0.11, "Vzz_axis": "at 20° to its shortest bond (to P)", "isotope": "137Ba", "quadrupole_coupling_size_MHz": 76.8, "highest_NQR_line_MHz": 38.5}, "P1": {"Vzz_1e21_V_per_m2": 0.74, "asymmetry": 0.31}, "P2": {"Vzz_1e21_V_per_m2": 11.3, "asymmetry": 0.06}}}, "structure": {"cell": {"a": 16.523, "b": 8.345, "c": 8.428}, "sites": [["Ba", "4a", 0, 0, 0], ["Ba", "16g", 0.1472, 0.1687, 0.3358], ["P", "8d", 0.1976, 0, 0], ["P", "8f", 0, 0.0976, 0.5962]], "relaxed_in": "r²SCAN+rVV10", "starting_structure": "a calculated one from the Materials Project"}, "ground_state": {"method": "r²SCAN+rVV10", "program": "dft", "energy_above_hull_meV_per_atom": 0, "magnetic_order": "none"}, "run_times": {"this_property": ["r²SCAN+rVV10 single point with electric field gradients (18 atoms, 90 k-points): 10 s on 16 vCPUs (AMD EPYC)."]}}